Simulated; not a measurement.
{"property": "hyperfine couplings of a paramagnetic defect, as ESR and ENDOR would see them", "host": "monoclinic ZrO₂", "formula": "ZrO2", "defect": "Pb on a site of Zr", "symbol": "Pb_Zr", "charge": 1, "spin_S": "1/2", "method": "Every coupling is calculated by DFT, and not measured, in the plane-wave PAW program VASP 6.6.1 (a patched build), with the tensors as in Szász, Hornos, Marsman and Gali (Phys. Rev. B 88, 075202). Each is under its method's name: the screened hybrid HSE06; DD-PBE0, an unscreened hybrid with a share of 1/ε∞ = 0.206 of exact exchange (with ε∞ from r²SCAN in our DFT code); the meta-GGA r²SCAN; or the GGA PBEsol. With less exact exchange a trapped carrier tends to spread further. The cell has 144 sites, on r²SCAN's lattice from our DFT code, with the Γ point alone, a cutoff of 400 eV and the PAW files O, Pb_d and Zr_sv_GW. The starting structure and the spin came from an earlier search over sites, shapes and spins, in r²SCAN and HSE06 in our DFT code. HSE06 relaxed it at that spin, aiming at forces under 0.05 eV/Å. Each method was then made self-consistent at that one structure and spin, from HSE06's orbitals. The contact term includes VASP's perturbative term for the core's polarisation at O, which VASP finds with a GGA's potential in every method. It leaves out the frozen core's polarisation at Pb and Zr. The calculation is scalar-relativistic, with no spin–orbit coupling, and so has no g shift and no orbital term. It has no vibrations either. Nuclear spins, moments and abundances are from EasySpin's table, after Stone (IAEA INDC(NDS)-0658 and 0650).", "lab_check": "For nuclei other than transition-metal guests' own, the method passed its check against 73 measured couplings of 45 centres: HSE06's median error in a coupling's size was 7%, with 65 within 30%. DD-PBE0's was 7%, r²SCAN's 10% and PBEsol's 19%. HSE06's median error in 16 measured quadrupole couplings' sizes was 8%, and 58 of 71 centres had the point group of their source's model. Signs weren't checked, and many of the measured values were read from abstracts or from others' tables. Another 8 measured centres have no finished calculation.", "known_error": "In tests in HSE06 on a few centres, the largest coupling of the atom with the most spin changed by up to 7% in a cell twice as large (5 centres, in SiC, AlN, Si₃N₄ and HfO₂), by up to 3% with a higher cutoff and finer grids (9 centres), and by under 1% when relaxed further (10). In the first two of those tests, weaker couplings changed by up to 11% and 6%. All of those were at the Γ point. For five more centres in smaller cells of InGaZnO₄, In₂O₃ and ZnO, three of them at a mean-value point, the higher cutoff and finer grids changed none by over 4%. In narrower gaps the spin reaches further, and the errors are larger: for Se⁺ in Si, in PBEsol, 512 sites on a mesh changed the nearest Si's coupling by about 20%, and a weaker one by over a factor of two. Each PAW file was tested on a few small radicals or free ions, against all-electron X2C in PySCF in the same functional, with the coupling's operator by our own code. Each isotope below has VASP's error in a for the worst test with s-like spin, and for the worst with pure p or d spin, whose a comes from polarisation alone, where there was such a test. Those errors are percentages of the all-electron HSE06 value, and a positive one lies on the side away from zero. With p or d spin, much of r²SCAN's and PBEsol's difference from HSE06 in a is this error in the core's treatment, so b and the atoms' spins compare the functionals more fairly. The field gradients weren't tested in that way. Quadrupole couplings of B, Zn, Ga, Ge and In may be somewhat off. Searching 47 defects again, with three times the random moves, found a state that was over 0.1 eV lower at 5 of their 154 stable charges (3%), all in oxides.", "definitions": "Couplings are for H = S·A·I, with the state's whole spin S, and include the sign of the isotope's magnetic moment. The isotropic part a is the contact term. The axial part b is half of the dipolar principal value of largest size, so an axial tensor has a + 2b along its axis and a − b across it. At g = 2, 28.0 MHz splits a line by 1 mT. Vzz is the electric field gradient's principal value of largest size, and η is |Vxx − Vyy|/|Vzz|. In the methods other than HSE06, b and Vzz are from the principal values whose axes lie nearest to HSE06's. An atom's spin is the net spin, in electrons, of all the space that is nearer to it than to any other atom, so a vacancy's is shared among its neighbours. The parts by angular momentum are those within its PAW sphere, which misses much of a diffuse orbital and can take in some of a neighbour's. Places are in Å from the defect's middle. They and the axes are in the Cartesian frame of the primitive cell below. A small v is a vacancy.", "notes": ["A small a of Zr is rough, and wasn't used in finding the point group. The couplings were calculated with VASP's fine grid doubled. "], "structure_in_HSE06": {"in_words": "One Pb lies on a 7-fold site of Zr, with 7 O at 2.09 to 2.49 Å.", "atoms_as_element_x_y_z_spin": ["Pb 0.00 0.00 0.00 0.00", "O 1.78 1.01 0.41 0.02", "O 1.18 -1.61 -0.66 0.01", "O -0.70 1.44 -1.41 0.00", "O -1.49 -1.21 1.02 0.01", "O -1.11 1.52 1.26 0.00", "O -1.16 -1.14 -1.68 0.00", "O 0.82 -0.78 2.23 0.55", "O 0.45 -1.44 4.40 0.39"]}, "spin_on_all_atoms_by_element": {"HSE06": {"O": 1.04, "Pb": 0.0, "Zr": -0.04}, "DD-PBE0": {"O": 1.04, "Pb": 0.0, "Zr": -0.04}, "r²SCAN": {"O": 1.04, "Pb": 0.0, "Zr": -0.04}, "PBEsol": {"O": 1.03, "Pb": 0.0, "Zr": -0.03}}, "isotopes": {"²⁰⁷Pb": {"I": "1/2", "γ/2π_MHz/T": 9.034, "natural_abundance_percent": 22.1, "tests_on_radicals": {"with s-like spin": {"all_electron_a_in_HSE06_MHz": 6962, "VASP's_error_percent": {"HSE06": 10, "r²SCAN": 14, "PBEsol": 14}}, "with pure p spin": {"all_electron_a_in_HSE06_MHz": 895, "VASP's_error_percent": {"HSE06": 6, "r²SCAN": 21, "PBEsol": 16}}, "VASP's_error_in_b_in_HSE06_percent": 4}}, "¹⁷O": {"I": "5/2", "γ/2π_MHz/T": -5.774, "Q_barn": -0.0256, "natural_abundance_percent": 0.038, "tests_on_radicals": {"with s-like spin": {"all_electron_a_in_HSE06_MHz": -275, "VASP's_error_percent": {"HSE06": 3, "r²SCAN": 15, "PBEsol": 6}}, "with pure p spin": {"all_electron_a_in_HSE06_MHz": -58.8, "VASP's_error_percent": {"HSE06": 5, "r²SCAN": 69, "PBEsol": 19}}, "VASP's_error_in_b_in_HSE06_percent": 2}}, "⁹¹Zr": {"I": "5/2", "γ/2π_MHz/T": -3.975, "Q_barn": -0.176, "natural_abundance_percent": 11.22, "tests_on_radicals": {"with pure d spin": {"all_electron_a_in_HSE06_MHz": 241, "VASP's_error_percent": {"HSE06": 16, "r²SCAN": 58}}, "with s-like spin": {"all_electron_a_in_HSE06_MHz": -255, "VASP's_error_percent": {"HSE06": -12, "r²SCAN": -9, "PBEsol": -10}}, "VASP's_error_in_b_in_HSE06_percent": 0}}}, "about_the_shells": "No symmetry was imposed on the runs. The approximate point group has those of the crystal's operations that keep the nearby atoms within 0.07 Å (0.2 Å in a flexible network, if its bonds match), and the main spins and their couplings within 15%, in HSE06 or on a mesh if one was run. Spins and tensors are averaged over it, since the supercell and its k-point often have less symmetry than the defect. Where they split like nuclei by more than that, the group found is too low. A shell is the nuclei of one element that lie about as far from the defect's middle and whose principal values match within about 5% of the largest, by symmetry or by chance. Its values are their mean, and its place, neighbours and axis are those of one of them. Only the defect's own atoms, those with the most spin and the most strongly coupled are given, and none that lies nearly as close to the defect's image in the next cell. The values are for one frozen structure, whose spin can be gathered on fewer atoms than ESR finds. A real centre that hops or tunnels between like distortions shows their average, and one on another of the host's sites may differ.", "approximate_point_group": "C1", "shells": [{"nucleus": "²⁰⁷Pb", "count": 1, "role": "the defect's own", "place_Å": "0.00 0.00 0.00", "from_the_nearest_atom_with_the_most_spin_Å": 2.49, "neighbours": "7 O at 2.09 to 2.49 Å", "spin_on_each_atom": {"HSE06": -0.001, "DD-PBE0": 0.0, "r²SCAN": 0.0, "PBEsol": 0.002}, "spin_in_its_sphere_in_HSE06": {"s": -0.005, "p": -0.004, "d": 0.005}, "isotropic_a_MHz": {"HSE06": -457, "DD-PBE0": -424, "r²SCAN": -388, "PBEsol": -226}, "axial_b_MHz": {"HSE06": 1.76, "DD-PBE0": 1.72, "r²SCAN": 1.13, "PBEsol": 2.12}, "principal_values_in_HSE06_MHz": [-459, -458, -453], "axis_of_b_in_HSE06": "-0.23 0.04 0.97"}, {"nucleus": "¹⁷O", "count": 1, "role": "the one with the most spin in HSE06", "place_Å": "0.82 -0.78 2.23", "neighbours": "2 Zr at 2.08 to 2.13 Å, 1 O at 2.31 Å and 1 Pb at 2.49 Å", "spin_on_each_atom": {"HSE06": 0.553, "DD-PBE0": 0.538, "r²SCAN": 0.502, "PBEsol": 0.427}, "spin_in_its_sphere_in_HSE06": {"s": 0.01, "p": 0.465}, "isotropic_a_MHz": {"HSE06": -50.9, "DD-PBE0": -46.0, "r²SCAN": -74.8, "PBEsol": -29.1}, "core's_part_of_a_in_HSE06_MHz": 74.5, "axial_b_MHz": {"HSE06": -86.4, "DD-PBE0": -84.1, "r²SCAN": -78.7, "PBEsol": -64.4}, "principal_values_in_HSE06_MHz": [-224, 36.4, 34.8], "axis_of_b_in_HSE06": "-0.04 -0.01 1.00", "quadrupole_coupling_eQVzz/h_MHz": {"HSE06": -10.5, "DD-PBE0": -10.2, "r²SCAN": -9.34, "PBEsol": -7.75}, "η_in_HSE06": 0.29}, {"nucleus": "¹⁷O", "count": 1, "place_Å": "0.45 -1.44 4.40", "from_the_nearest_atom_with_the_most_spin_Å": 2.31, "neighbours": "3 Zr at 2.12 to 2.17 Å and 1 O at 2.31 Å", "spin_on_each_atom": {"HSE06": 0.392, "DD-PBE0": 0.394, "r²SCAN": 0.382, "PBEsol": 0.353}, "spin_in_its_sphere_in_HSE06": {"s": 0.009, "p": 0.334}, "isotropic_a_MHz": {"HSE06": -55.0, "DD-PBE0": -50.8, "r²SCAN": -69.6, "PBEsol": -33.1}, "core's_part_of_a_in_HSE06_MHz": 54.0, "axial_b_MHz": {"HSE06": -62.8, "DD-PBE0": -62.8, "r²SCAN": -60.7, "PBEsol": -54.0}, "principal_values_in_HSE06_MHz": [-181, 8.33, 7.29], "axis_of_b_in_HSE06": "-0.31 -0.48 0.82", "quadrupole_coupling_eQVzz/h_MHz": {"HSE06": -6.36, "DD-PBE0": -6.4, "r²SCAN": -6.16, "PBEsol": -5.46}, "η_in_HSE06": 0.22}, {"nucleus": "⁹¹Zr", "count": 1, "place_Å": "-0.49 -2.34 2.66", "from_the_nearest_atom_with_the_most_spin_Å": 2.08, "neighbours": "7 O at 2.08 to 2.23 Å", "spin_on_each_atom": {"HSE06": -0.02, "DD-PBE0": -0.019, "r²SCAN": -0.018, "PBEsol": -0.013}, "spin_in_its_sphere_in_HSE06": {"s": -0.003, "p": -0.001, "d": -0.015}, "isotropic_a_MHz": {"HSE06": 12.1, "DD-PBE0": 11.2, "r²SCAN": 11.2, "PBEsol": 10.7}, "axial_b_MHz": {"HSE06": -0.67, "DD-PBE0": -0.62, "r²SCAN": -0.59, "PBEsol": -0.4}, "principal_values_in_HSE06_MHz": [13.3, 12.2, 10.7], "quadrupole_coupling_eQVzz/h_MHz": {"HSE06": -34.7, "DD-PBE0": -34.6, "r²SCAN": -34.3, "PBEsol": -33.7}, "η_in_HSE06": 0.72}, {"nucleus": "¹⁷O", "count": 1, "place_Å": "1.78 1.01 0.41", "from_the_nearest_atom_with_the_most_spin_Å": 2.73, "neighbours": "1 Pb at 2.09 Å and 2 Zr at 2.09 to 2.14 Å", "spin_on_each_atom": {"HSE06": 0.025, "DD-PBE0": 0.025, "r²SCAN": 0.027, "PBEsol": 0.028}, "spin_in_its_sphere_in_HSE06": {"s": 0.001, "p": 0.023}, "isotropic_a_MHz": {"HSE06": -2.9, "DD-PBE0": -2.72, "r²SCAN": -3.81, "PBEsol": -2.36}, "core's_part_of_a_in_HSE06_MHz": 3.73, "axial_b_MHz": {"HSE06": -4.64, "DD-PBE0": -4.7, "r²SCAN": -4.94, "PBEsol": -4.77}, "principal_values_in_HSE06_MHz": [-12.2, 1.81, 1.66], "axis_of_b_in_HSE06": "0.56 0.73 -0.39", "quadrupole_coupling_eQVzz/h_MHz": {"HSE06": -5.25, "DD-PBE0": -5.17, "r²SCAN": -4.93, "PBEsol": -4.73}, "η_in_HSE06": 0.44}, {"nucleus": "¹⁷O", "count": 1, "place_Å": "-0.05 -0.81 7.09", "from_the_nearest_atom_with_the_most_spin_Å": 4.94, "neighbours": "3 Zr at 2.06 to 2.14 Å", "spin_on_each_atom": {"HSE06": 0.02, "DD-PBE0": 0.023, "r²SCAN": 0.034, "PBEsol": 0.047}, "spin_in_its_sphere_in_HSE06": {"s": 0.001, "p": 0.019}, "isotropic_a_MHz": {"HSE06": -3.04, "DD-PBE0": -2.99, "r²SCAN": -5.5, "PBEsol": -2.79}, "core's_part_of_a_in_HSE06_MHz": 3.04, "axial_b_MHz": {"HSE06": -3.61, "DD-PBE0": -3.95, "r²SCAN": -5.64, "PBEsol": -7.29}, "principal_values_in_HSE06_MHz": [-10.3, 0.7, 0.44], "axis_of_b_in_HSE06": "-0.35 0.63 0.70", "quadrupole_coupling_eQVzz/h_MHz": {"HSE06": 0.63, "DD-PBE0": 0.65, "r²SCAN": 0.79, "PBEsol": 0.88}, "η_in_HSE06": 0.72}, {"nucleus": "⁹¹Zr", "count": 1, "place_Å": "2.58 0.40 2.30", "from_the_nearest_atom_with_the_most_spin_Å": 2.13, "neighbours": "7 O at 2.06 to 2.28 Å", "spin_on_each_atom": {"HSE06": -0.007, "DD-PBE0": -0.007, "r²SCAN": -0.007, "PBEsol": -0.006}, "spin_in_its_sphere_in_HSE06": {"s": -0.001, "d": -0.006}, "isotropic_a_MHz": {"HSE06": 8.94, "DD-PBE0": 7.7, "r²SCAN": 7.66, "PBEsol": 6.34}, "axial_b_MHz": {"HSE06": 0.43, "DD-PBE0": 0.4, "r²SCAN": 0.35, "PBEsol": 0.27}, "principal_values_in_HSE06_MHz": [9.81, 8.76, 8.25], "axis_of_b_in_HSE06": "0.77 0.60 0.24", "quadrupole_coupling_eQVzz/h_MHz": {"HSE06": -22.1, "DD-PBE0": -22.1, "r²SCAN": -22.1, "PBEsol": -22.3}, "η_in_HSE06": 0.49}, {"nucleus": "¹⁷O", "count": 1, "place_Å": "1.18 -1.61 -0.66", "from_the_nearest_atom_with_the_most_spin_Å": 3.03, "neighbours": "2 Zr at 2.07 to 2.18 Å and 1 Pb at 2.11 Å", "spin_on_each_atom": {"HSE06": 0.015, "DD-PBE0": 0.015, "r²SCAN": 0.019, "PBEsol": 0.024}, "spin_in_its_sphere_in_HSE06": {"p": 0.014}, "isotropic_a_MHz": {"HSE06": -0.6, "DD-PBE0": -0.57, "r²SCAN": -1.68, "PBEsol": -1.09}, "core's_part_of_a_in_HSE06_MHz": 2.26, "axial_b_MHz": {"HSE06": -3.17, "DD-PBE0": -3.24, "r²SCAN": -3.83, "PBEsol": -4.28}, "principal_values_in_HSE06_MHz": [-6.94, 2.92, 2.21], "axis_of_b_in_HSE06": "-0.26 0.24 0.94", "quadrupole_coupling_eQVzz/h_MHz": {"HSE06": -5.34, "DD-PBE0": -5.27, "r²SCAN": -5.03, "PBEsol": -4.78}, "η_in_HSE06": 0.33}], "agreement_between_methods": {"about": "Each is against HSE06. The overlap is 1 − Σ|s − s′|/Σ(|s| + |s′|) over all atoms, and is 1 where their spins are the same. The counts and the mean are over the shells above that have a principal value of 5 MHz or more in HSE06, and the mean is of the changes' sizes, in the principal value whose axis lies nearest to that of HSE06's largest. DD-PBE0 has nearly HSE06's share of exact exchange in this host, so their agreement is little test.", "DD-PBE0": {"overlap_of_the_atoms'_spins": 0.99, "shells_with_the_same_sign_of_a": "8 of 8", "same_strongest_shell": true, "mean_change_in_the_largest_principal_value_percent": 5}, "r²SCAN": {"overlap_of_the_atoms'_spins": 0.94, "shells_with_the_same_sign_of_a": "8 of 8", "same_strongest_shell": true, "mean_change_in_the_largest_principal_value_percent": 20}, "PBEsol": {"overlap_of_the_atoms'_spins": 0.84, "shells_with_the_same_sign_of_a": "8 of 8", "same_strongest_shell": true, "mean_change_in_the_largest_principal_value_percent": 32}}, "host_crystal": {"space_group": "P2_1/c", "primitive_cell_Å": ["5.1534 0.0000 -0.0098", "0.0000 5.2249 0.0000", "-0.8617 0.0000 5.2606"], "supercell_matrix": [[-1, -2, -1], [1, -2, 1], [-2, 1, 1]], "nearest_image_Å": 12.5}, "run_times": ["a rough start in PBEsol or PBEsol+U, an HSE06 relaxation, and the couplings in HSE06 and then in the three other methods, in VASP (144 atoms): 13,088 s on 16 vCPUs (Intel Xeon)."]}